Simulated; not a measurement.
{"formula": "RbSe3S", "space_group": "P-1", "property": "electric field gradients and quadrupole couplings", "method": {"name": "r²SCAN+rVV10", "program": "dft", "known_error": "In our tests on 74 crystals, 83 quadrupole couplings of various elements lay typically 10% from the measured ones, and within 25% four times in five, though small ones can be far off."}, "notes": ["The gradients are for atoms at rest. Vzz is the tensor's principal value of largest size. A coupling is the size of eQVzz/h, for the isotope's tabulated quadrupole moment Q (Stone, IAEA, INDC(NDS)-0833, 2021). A site's number counts its element's sites in the structure's order."], "caution": "Some of these results are doubtful; see the notes after them.", "structure": {"cell": {"a": 6.119, "b": 6.681, "c": 8.327, "alpha": 98.4, "beta": 109.84, "gamma": 91.95}, "sites": [["Rb", "2i", 0.1696, 0.2406, 0.3317], ["Se", "2i", 0.1132, 0.7124, 0.1702], ["Se", "2i", 0.2374, 0.768, 0.469], ["Se", "2i", 0.487, 0.7461, 0.1277], ["S", "2i", 0.4103, 0.68, 0.8602]], "relaxed_in": "r²SCAN+rVV10", "starting_structure": "a calculated one from the Alexandria database"}, "values": {"sites": {"Rb": {"Vzz_1e21_V_per_m2": 2.28, "asymmetry": 0.46, "Vzz_axis": "at 64° to its shortest bond (to Se)", "isotope": "87Rb", "quadrupole_coupling_size_MHz": 7.35, "highest_NQR_line_MHz": 3.8}, "Se1": {"Vzz_1e21_V_per_m2": -56.5, "asymmetry": 0.42}, "Se2": {"Vzz_1e21_V_per_m2": 64.5, "asymmetry": 0.22}, "Se3": {"Vzz_1e21_V_per_m2": -26.8, "asymmetry": 0.94}, "S": {"Vzz_1e21_V_per_m2": 19.5, "asymmetry": 0.8, "isotope": "33S", "quadrupole_coupling_size_MHz": 32.7, "highest_NQR_line_MHz": 18.0}}}, "ground_state": {"method": "r²SCAN+rVV10", "program": "dft", "energy_above_hull_meV_per_atom": 77, "magnetic_order": "none"}, "notes_on_the_results": {"notes": ["Where the asymmetry is near 1, Vzz's sign and axis say little.", "The remaining notes are on the crystal's structure and ground state.", "The crystal's relaxation moved far from the starting structure.", "In r²SCAN+rVV10, a gap as narrow as this crystal's is often half the real one, or less."]}, "run_times": {"this_property": ["r²SCAN+rVV10 single point with electric field gradients (10 atoms, 144 k-points): 14 s on 16 vCPUs (Intel Xeon)."]}}